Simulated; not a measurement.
{"formula": "Pb2SnO4", "space_group": "P4_2/mbc", "property": "spin–orbit splittings at the band edges", "method": {"name": "r²SCAN with spin–orbit coupling", "program": "dft", "known_error": "In our tests on 11 semiconductors with no atom heavier than tellurium, r²SCAN's split-off energies were typically 5% under the measured ones (in Carrier and Wei, arXiv:cond-mat/0403409), while its gaps are usually too narrow, and its spin splittings have had only one test against measurement (Sakano et al., arXiv:1205.3005)."}, "notes": ["The bands, and so the gap, were made self-consistent with spin–orbit coupling, with no atom moved.", "The crystal has an inversion, which with time reversal keeps every level twofold, so no band's spins are split.", "The remaining notes are on the crystal's structure and ground state.", "The gap in r²SCAN is typically 20 to 30% too narrow, by our tests.", "With spin–orbit coupling a gap in r²SCAN is usually too narrow, so it needn't be nearer the real one than the gap without."], "caution": "The crystal's structure or ground state is in some doubt; see the notes after the results.", "values": {"r²SCAN_gap_without_the_coupling_eV": 2.69, "r²SCAN_gap_with_the_coupling_eV": 2.55, "valence_top_at": "M", "conduction_bottom_at": "Γ", "valence_spin_splitting_meV": 0, "valence_spin_splitting_coefficient_α_eV_Å": 0, "conduction_spin_splitting_meV": 0, "conduction_spin_splitting_coefficient_α_eV_Å": 0}, "structure": {"cell": {"a": 8.807, "c": 6.347}, "sites": [["Pb", "8h", 0.1431, 0.1617, 0], ["Sn", "4d", 0, 0.5, 0.25], ["O", "8g", 0.335, 0.835, 0.25], ["O", "8h", 0.0962, 0.6231, 0]], "relaxed_in": "r²SCAN", "starting_structure": "a calculated one from the Materials Project"}, "ground_state": {"method": "r²SCAN", "program": "dft", "energy_above_hull_meV_per_atom": 0, "magnetic_order": "none"}, "notes_on_the_results": {"notes": ["Without the coupling, neither edge is a threefold level that lies clear of the other bands, so no split-off energy is given.", "The remaining notes are on the crystal's structure and ground state.", "The ground state's band edges weren't searched for again with spin–orbit coupling, so its gap with that may be too wide."]}, "run_times": {"this_property": ["r²SCAN+SOC single point with band energies (28 atoms, 24 k-points, with a search for the band edges over many further k-points): 24 s on 16 vCPUs (AMD EPYC)."]}}